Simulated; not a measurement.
{"formula": "CoPtAsO6", "space_group": "P-31c", "property": "plasma frequency and Fermi velocity", "method": {"name": "r²SCAN+U (U = 2.3 eV on Co)", "program": "The DFT code and BoltzTraP2 26.3.1", "known_error": "In our tests on 28 metals, its plasma frequencies missed the measured ones by 13% in the median and were mostly too high, most of all in the magnets Fe and FeSn, at 1.7 and 2.6 times the measured."}, "notes": ["BoltzTraP2 interpolated the bands from 390 irreducible k-points. The sums over the Fermi surface are at 300 K, without spin–orbit coupling. The plasma frequency is Drude's, unscreened. All electrons are taken to have one mean free path λ, which isn't calculated. Correlations that make electrons heavier are left out.", "These figures depend on the U, and this method can leave a real Mott insulator metallic.", "These are the figures of the magnetic order that is given, and can change much with that order.", "The remaining notes are on the crystal's structure and ground state.", "r²SCAN+U can choose the wrong magnetic order, or give one to a crystal that really has none."], "caution": "The crystal's structure or ground state is in some doubt; see the notes after the results.", "structure": {"cell": {"a": 4.987, "c": 8.626}, "sites": [["Co", "2b", 0, 0, 0], ["Pt", "2c", "1/3", "2/3", 0.25], ["As", "2d", "2/3", "1/3", 0.25], ["O", "12i", 0.021, 0.3615, 0.6329]], "relaxed_in": "r²SCAN+U (U = 2.3 eV on Co)", "starting_structure": "a calculated one from the Alexandria database"}, "values": {"plasma_frequency_eV": 1.47, "rms_fermi_velocity_1e5_m_per_s": 1.59, "resistivity_times_mean_free_path_1e-16_ohm_m2": 37.4, "lowest_plasma_frequency_eV": 1.38, "highest_plasma_frequency_eV": 1.65, "resistivity_times_mean_free_path_along_best_axis_1e-16_ohm_m2": 31.9, "resistivity_times_mean_free_path_along_worst_axis_1e-16_ohm_m2": 40.9, "spin_polarisation_of_current_percent": -100}, "ground_state": {"method": "r²SCAN+U", "program": "dft", "energy_above_hull_meV_per_atom": 41, "magnetic_order": "ferromagnetic", "kind_of_order_is_decided_in_this_method": false}, "notes_on_the_results": {"notes": ["The plasma frequency is 1.38 eV in the ab plane and 1.65 along c, with a root mean square of 1.47.", "The resistivity times λ is 40.9 × 10⁻¹⁶ Ω m² in the ab plane and 31.9 along c, with a harmonic mean of 37.4.", "The mean plasma frequency is 0.04 eV for the majority spin and 1.47 eV for the minority spin, which add in squares. In these sums the two spins have 0.00 and 0.34 states per eV and atom. With one relaxation time, the current's spin polarisation is 100%, in favour of the minority spin.", "The remaining notes are on the crystal's structure and ground state.", "The magnetic order is undecided, since the lowest states are too close to rank with confidence.", "The Co ions lie on a symmetry axis and, by a rough count from the net moment, may have their d level partly filled. Uniform strains that split it led to no clearly lower state, but no run started from a Jahn–Teller distortion that alternates from ion to ion. So r²SCAN+U could have missed a gap that needs such a distortion, or an order of the orbitals or charges.", "The crystal comes out as a metal with its U, which suits insulators: a U favours moments, and an order of charges or orbitals that would open a gap can be missed.", "Spin–orbit coupling takes the ground state's density of states at the Fermi level from 0.35 to 0.42 per eV per atom."]}, "run_times": {"this_property": ["r²SCAN+U single point with band energies, 5 runs (18 atoms, 768 k-points, spin-polarised): from 27 s (bands at 72 k-points) to 72 s (bands at 320 k-points) on 16 vCPUs (AMD EPYC), summing to 4.4 min.", "BoltzTraP2, band interpolation and Boltzmann transport, 3 runs (18 atoms, 9 bands): from 5 s (72 irreducible k-points) to 7 s (140 irreducible k-points) on 4 vCPUs (Intel Xeon), summing to 17 s.", "Together these used 72 vCPU-minutes."]}}